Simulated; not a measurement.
{"formula": "V5Se2S2", "space_group": "C2/m", "property": "plasma frequency and Fermi velocity", "method": {"name": "r²SCAN", "program": "The DFT code and BoltzTraP2 26.3.1", "known_error": "In our tests on 28 metals, its plasma frequencies missed the measured ones by 13% in the median and were mostly too high, most of all in the magnets Fe and FeSn, at 1.7 and 2.6 times the measured."}, "notes": ["BoltzTraP2 interpolated the bands from 1378 irreducible k-points. The sums over the Fermi surface are at 300 K, without spin–orbit coupling. The plasma frequency is Drude's, unscreened. All electrons are taken to have one mean free path λ, which isn't calculated. Correlations that make electrons heavier are left out.", "These are the figures of the magnetic order that is given, and can change much with that order.", "The remaining notes are on the crystal's structure and ground state.", "r²SCAN can give a metal moments that are too large, or that the real one lacks, and can choose the wrong order.", "r²SCAN's large moments on V made several metals' volumes over 5% too large in our tests."], "caution": "Some of these results are doubtful; see the notes after them.", "structure": {"cell": {"a": 12.967, "b": 3.516, "c": 9.103, "beta": 133.08}, "sites": [["V", "2a", 0, 0, 0], ["V", "4i", 0.3112, 0, 0.6975], ["V", "4i", 0.3813, 0, 0.0777], ["Se", "4i", 0.0626, 0, 0.3463], ["S", "4i", 0.2564, 0, 0.1873]], "relaxed_in": "r²SCAN", "starting_structure": "a calculated one, made by putting other elements into a structure from the Materials Project or the Crystallography Open Database and relaxing it with the learned potential PET-OMat"}, "values": {"plasma_frequency_eV": 0.47, "rms_fermi_velocity_1e5_m_per_s": 1.73, "resistivity_times_mean_free_path_1e-16_ohm_m2": 445, "lowest_plasma_frequency_eV": 0.06, "highest_plasma_frequency_eV": 0.81, "resistivity_times_mean_free_path_along_best_axis_1e-16_ohm_m2": 158, "resistivity_times_mean_free_path_along_worst_axis_1e-16_ohm_m2": null}, "ground_state": {"method": "r²SCAN", "program": "dft", "energy_above_hull_meV_per_atom": 83, "magnetic_order": "antiferromagnetic"}, "notes_on_the_results": {"notes": ["The plasma frequency is 0.81 eV along b, 0.11 at 3° from a and 0.06 at 3° from the normal to the ab plane, with a root mean square of 0.47. On their own k-mesh, these sums have 0.048 states per eV and atom at the Fermi level.", "The resistivity times λ is 158 × 10⁻¹⁶ Ω m² along b, 3500 at 3° from a and 10000 at 3° from the normal to the ab plane, with a harmonic mean of 445. A product of over 999 isn't given as a value, since it is only rough, and the k-mesh's noise can make it far too low.", "A plasma frequency under 0.2 eV may be mostly the k-mesh's noise.", "In this method it has few carriers, whose number rests on a slight overlap of the bands, so these figures are only rough.", "The remaining notes are on the crystal's structure and ground state.", "The ground state's bands, in r²SCAN, touch or overlap only slightly, and that functional can close a real gap."]}, "run_times": {"this_property": ["r²SCAN single point with band energies, 9 runs (18 atoms, 288 k-points, spin-polarised): from 43 s (bands at 72 k-points) to 1.9 min (bands at 460 k-points) on 16 vCPUs (AMD EPYC), summing to 11 min.", "BoltzTraP2, band interpolation and Boltzmann transport, 4 runs (18 atoms, 14 bands): from 4 s (182 irreducible k-points) to 9 s (1,378 irreducible k-points) on 4 vCPUs, summing to 23 s.", "Together these used 3.0 vCPU-hours."]}}